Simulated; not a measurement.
{"formula": "C2H3Cl3", "space_group": "P2_1/c", "property": "relaxed structure and formation energy", "method": {"name": "r²SCAN+rVV10", "program": "dft", "known_error": "On molecular and organic crystals with hydrogen in our tests, none with a Hubbard U, it put 14 formation energies 0.1 eV per atom below their measured enthalpies, and made volumes 5% too small, on average. Its competing phases and elements may have used any of our builds. Put on one zero, their energies agreed within 0.13 meV per atom in nine of ten, but about one magnetic run in fifty ended in another state."}, "notes": ["A learned potential took the relaxation's first steps, and DFT finished it. No distortion of lower symmetry was looked for, except any that an order of spins or orbitals brings, so the crystal may be unstable against one.", "The hull is built from a list of measured and predicted phases of these elements, in the same method. Most of those were relaxed by a learned potential and then loosely by DFT, which in a few left the potential's cell as it was.", "The formation energy leaves out zero-point energy, which matters with so much hydrogen.", "The cohesive energy is relative to free atoms, and not to free molecules.", "An organic compound can lie far above the hull and still keep, since its bonds change only over high barriers.", "The groups are judged by their atoms' distances, and leave out bonds to metals.", "A label such as C1 counts that element's sites, in the structure's order.", "The formation energy is relative to graphite, H₂ molecules and Cl₂ molecules.", "In a crystal of molecules, the gap in r²SCAN+rVV10 was typically 35 to 45% narrower than by G₀W₀ in our tests."], "values": {"formation_energy_eV_per_atom": -0.329, "energy_above_hull_meV_per_atom": 145, "cohesive_energy_eV_per_atom": 3.62, "band_gap_eV": 5.45, "gap_is_direct": false, "least_direct_gap_eV": 5.51, "density_g_per_cm3": 1.85, "volume_Å3_per_atom": 14.95, "magnetic_order": "none", "covalent_groups_of_non_metals_per_formula_unit": {"C2H3Cl3": 1}, "dimensions_of_bonding": 0, "is_polar": false, "nearest_neighbours_Å": {"C–H": 1.09, "C–Cl": 1.78}, "neighbours": {"C1": "2 H at 1.09 Å (110° apart), 1 C at 1.51 Å and 1 Cl at 1.79 Å (C–C–Cl 110°)", "C2": "1 H at 1.09 Å, 1 C at 1.51 Å and 2 Cl at 1.78 and 1.79 Å", "H1, H2 and H3": "1 C at 1.09 Å", "Cl1, Cl2 and Cl3": "1 C at 1.78 to 1.79 Å"}, "lowest_mixture_of_other_formulas": [{"formula": "HCl", "space_group": "Cmc2_1", "share_of_atoms": 0.75, "formation_energy_eV_per_atom": -0.632, "structure_is_from": "the Materials Project"}, {"formula": "C", "share_of_atoms": 0.25}], "energy_above_that_mixture_meV_per_atom": 145}, "measured": ["Measured at 100 K: a = 5.152 Å, b = 8.549 Å, c = 11.354 Å and β = 92.60° (Bujak et al., Chemical Communications, 2008; COD 7103362). The relaxed volume is 4.2% smaller. In the measured cell, the relaxed fractional coordinates put every atom but H within 0.07 Å of its measured place, and every H within 0.18 Å. A measured place of H is often rough, above all where it was found with X-rays, which hardly see H and put it too near the atom that it is bonded to.", "Measured: volume 15.61 Å³/atom (100 K, diffraction)."], "structure": {"cell": {"a": 5.082, "b": 8.354, "c": 11.279, "beta": 92.12}, "sites": [["C", "4e", 0.2263, 0.2438, 0.3094], ["C", "4e", 0.2649, 0.2444, 0.1775], ["H", "4e", 0.0515, 0.1766, 0.3316], ["H", "4e", 0.2136, 0.1336, 0.8415], ["H", "4e", 0.4394, 0.1901, 0.6528], ["Cl", "4e", 0.0126, 0.6554, 0.8906], ["Cl", "4e", 0.2909, 0.0478, 0.1184], ["Cl", "4e", 0.4973, 0.653, 0.114]], "relaxed_in": "r²SCAN+rVV10", "before_relaxation": {"source": "a measured one from the Crystallography Open Database", "space_group": "P2_1/c", "cell": {"a": 5.152, "b": 8.549, "c": 11.354, "beta": 92.6}, "sites": [["C", "4e", 0.2327, 0.2416, 0.3063], ["C", "4e", 0.2666, 0.2426, 0.1753], ["H", "4e", 0.0757, 0.1849, 0.3234], ["H", "4e", 0.2151, 0.1519, 0.8343], ["H", "4e", 0.4259, 0.2005, 0.6585], ["Cl", "4e", 0.0073, 0.6572, 0.8918], ["Cl", "4e", 0.2832, 0.0501, 0.1158], ["Cl", "4e", 0.493, 0.6507, 0.1194]]}}, "notes_on_the_results": {"notes": ["The strongest bonds, judged by their lengths, form separate C₂H₃Cl₃ groups, and the shortest contact between those is H–Cl at 2.86 Å. Between atoms other than H it is Cl–Cl at 3.46 Å.", "Another structure of this formula, a measured one (COD 7205400) in space group Pnma, made of separate C₂H₃Cl₃ molecules whose atoms are bonded differently, lies 22 meV per atom above the crystal.", "The relaxed crystal is itself among the listed phases, and the Materials Project or the COD lists a sample in its space group.", "No moments survive from a start with parallel spins.", "The band gap is indirect, from the zone-boundary point k = (0.5, 0, 0) to Γ. The least direct gap lies at a point near k = (0.15, 0.02, −0.23). Here k is in the reciprocal axes of the conventional cell."]}, "run_times": {"relaxation_and_ground_state": ["The learned potential PET-MAD, first guess at the structure, which DFT may not use (32 atoms): 11 s on 4 vCPUs (Intel Xeon).", "r²SCAN+rVV10 single point (32 atoms, 24 k-points, spin-polarised): 10 s on 16 vCPUs (AMD EPYC).", "r²SCAN+rVV10 relaxation, 2 runs (32 atoms): 17 s (96 k-points, 2 steps) and 18 s (24 k-points, 10 steps) on 16 vCPUs (AMD EPYC).", "r²SCAN+rVV10 single point with band energies, 3 runs (32 atoms, 24 k-points): from 10 s (bands at 34 k-points) to 14 s (bands at 61 k-points) on 16 vCPUs (AMD EPYC), summing to 35 s.", "Together these used 22 vCPU-minutes."]}}